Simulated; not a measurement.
{"formula": "HfFe4Sb", "space_group": "F-43m", "property": "magnetocrystalline anisotropy and orbital moments", "method": {"name": "r²SCAN with spin–orbit coupling, by second variation with a local stand-in for r²SCAN's exchange–correlation kernel in the spins' response", "program": "dft", "known_error": "We haven't tested its orbital moments against measurements."}, "notes": ["Orbital moments are means over a site's atoms, within atomic spheres, in second variation, and positive where parallel to the atom's spin.", "The finest k-mesh has 432 points, with 60 empty bands and a smearing of 0.1 eV.", "The remaining notes are on the crystal's structure and ground state.", "r²SCAN puts the magnetic metals Cr, Fe and Co too low in energy beside many of their compounds, so one that has been made can seem unstable, most of all where that element is among its competing phases.", "r²SCAN can give a metal moments that are too large, or that the real one lacks, and can choose the wrong order."], "values": {"anisotropy_constant_MJ_per_m3": null, "spin_magnetisation_T": 1.21, "orbital_moments_μB": {"spins along a": {"Hf": -0.046, "Fe": 0.057, "Sb": -0.007}}}, "structure": {"cell": {"a": 7.039}, "sites": [["Hf", "4a", 0, 0, 0], ["Fe", "16e", 0.6257, 0.6257, 0.6257], ["Sb", "4c", 0.25, 0.25, 0.25]], "relaxed_in": "r²SCAN", "starting_structure": "a calculated one from the Alexandria database"}, "ground_state": {"method": "r²SCAN", "program": "dft", "energy_above_hull_meV_per_atom": 85, "magnetic_order": "ferrimagnetic"}, "notes_on_the_results": {"notes": ["Spin–orbit coupling is added to the collinear state by second variation. In r²SCAN the spin moments within atomic spheres are Hf −0.63, Fe 2.63 μB.", "The crystal and its order are cubic, so to second order in the coupling no direction is favoured. The fourth-order constant that is left isn't calculated. In a metal it is usually some hundredths of a MJ/m³, but can be much more where an atom has a large orbital moment."]}, "run_times": {"this_property": ["r²SCAN single point with force-theorem magnetic anisotropy (6 atoms, 432 k-points, spin-polarised): 95 s on 4 vCPUs (Intel Xeon)."]}}